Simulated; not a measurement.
{"formula": "K2CaCuBr5", "space_group": "Cmc2_1", "property": "Bader charges", "method": {"name": "r²SCAN+rVV10, with Bader's analysis of the density", "program": "our DFT code", "known_error": "In our tests on over 100 crystals, our DFT code's and VASP's mean charges of an element differed by 0.01 e in the median, and by about 0.3 e at most, in perchlorates, where our DFT code's match a calculation with all the electrons."}, "notes": ["Sites are numbered by element in the order of the structure's list, and are given only where an element's atoms differ by 0.05 e or more.", "A Bader charge is not an oxidation state: in a salt it's usually smaller, and in an alloy it also counts how the atoms share the space.", "Our own script averages the atoms' charges, and gives any maximum of the density on a bond between two like atoms of a non-metal or metalloid to those atoms.", "The remaining notes are on the crystal's structure and ground state.", "r²SCAN binds monovalent Cu in halides too weakly against divalent Cu and the metal, by 0.3 to 0.5 eV for each Cu atom in our tests against measurement. So it makes the real CuCl, CuBr and CuI unstable, and halides with less Cu too stable.", "r²SCAN+rVV10 puts Cu's and Ag's filled d levels too high, so such a compound's gap is typically 1 to 2 eV too narrow, and can close."], "structure": {"cell": {"a": 4.225, "b": 18.598, "c": 13.401}, "sites": [["K", "4a", 0, 0.1159, 0], ["K", "4a", 0, 0.1201, 0.3542], ["Ca", "4a", 0, 0.1947, 0.6664], ["Cu", "4a", 0, 0.4446, 0.2641], ["Br", "4a", 0, 0.0397, 0.6719], ["Br", "4a", 0, 0.2993, 0.0194], ["Br", "4a", 0, 0.3096, 0.3171], ["Br", "4a", 0, 0.3471, 0.6768], ["Br", "4a", 0, 0.5015, 0.4243]], "relaxed_in": "r²SCAN+rVV10", "starting_structure": "a calculated one from the Alexandria database"}, "values": {"mean_charges_e": {"K": 0.84, "Ca": 1.55, "Cu": 0.5, "Br": -0.75}, "charges_of_unlike_sites_e": {"Br1": -0.65, "Br2": -0.8, "Br3": -0.77, "Br4": -0.81, "Br5": -0.71}, "mean_basin_volumes_Å3": {"K": 21.0, "Ca": 13.6, "Cu": 15.8, "Br": 38.4}}, "ground_state": {"method": "r²SCAN+rVV10", "program": "our DFT code", "energy_above_hull_meV_per_atom": 6, "magnetic_order": "none"}, "run_times": {"this_property": ["Our DFT code, r²SCAN+rVV10 single point with Bader charges (18 atoms, 80 k-points): 22 s on 16 vCPUs (AMD EPYC)."]}}